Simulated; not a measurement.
{"formula": "CeGdCl3", "space_group": "C2/m", "property": "Mössbauer parameters", "of": {"nucleus": "155Gd"}, "method": {"name": "r²SCAN", "program": "dft", "known_error": "In our tests its isomer shifts missed 17 measured ones by 0.02 mm/s on average, of a range of 0.7."}, "notes": ["The parameters are for atoms at rest. Velocities are for the γ ray of 86.5 keV. They are calculated without the U, on the structure and in the magnetic order that r²SCAN+U gave. The coupling is eQVzz, for the ground level's tabulated quadrupole moment Q of +1270 mb (Stone, IAEA, INDC(NDS)-0833, 2021).", "The isomer shift is against a source in SmPd₃, from the density at the nucleus by a straight line that is fitted to the measured shifts of 17 sites. Thirteen of those sites are in closely related silicides, and none is in an oxide. In our tests on three metals, Vzz was 0.4 to 1.6 times the measured one.", "Spin–orbit coupling is left out, which can move the gradients at and beside Ce and Gd. In our tests it moved some heavy elements' by next to nothing, and Bi's in Bi₂Se₃ by over half.", "The gradients are those of the magnetic state, whose order, uneven filling of the orbitals or slight distortion can give a site a gradient or an asymmetry that the structure's symmetry forbids.", "The remaining notes are on the crystal's structure and ground state.", "In our tests on UO₂, CeO₂ and CeF₃, the gap in r²SCAN+U was about 1 to 3 eV too narrow (against the measured gaps in Chen and Kaltsoyannis, J. Phys. Chem. C 126, 11426, 2022; Lukens et al., Chemical Science, 2023; and Itoh et al., Journal of Luminescence, 2009).", "r²SCAN+U can choose the wrong magnetic order, or give one to a crystal that really has none."], "caution": "The crystal's structure or ground state is in some doubt; see the notes after the results.", "values": {"sites": {"Gd": {"isomer_shift_mm_per_s": 0.55, "quadrupole_coupling_mm_per_s": -1.72, "Vzz_1e21_V_per_m2": -3.9, "asymmetry": 0.43, "Vzz_axis": "at 74° to its shortest bond (to Cl)"}}}, "structure": {"cell": {"a": 15.572, "b": 4.038, "c": 10.324, "beta": 117.36}, "sites": [["Ce", "4i", 0.0906, 0, 0.4442], ["Gd", "4i", 0.3597, 0, 0.2026], ["Cl", "4i", 0.1609, 0, 0.0065], ["Cl", "4i", 0.2687, 0, 0.3771], ["Cl", "4i", 0.4588, 0, 0.7768]], "relaxed_in": "r²SCAN+U (U = 1 eV on Ce)", "starting_structure": "a calculated one from the Open Quantum Materials Database"}, "ground_state": {"method": "r²SCAN+U", "program": "dft", "energy_above_hull_meV_per_atom": 50, "magnetic_order": "antiferromagnetic"}, "notes_on_the_results": {"notes": ["No hyperfine field is given, since in our tests at Eu and Gd its contact part was 3 to 8 times the whole measured field.", "The remaining notes are on the crystal's structure and ground state.", "An order of the f orbitals strains the crystal by up to 0.6% and shifts atoms by up to 0.02 Å, which is averaged out in the structure that is given.", "The electrons with a U may settle in several states, and this is the lowest that a search found in this cell."]}, "run_times": {"this_property": ["r²SCAN single point, 2 runs (20 atoms, spin-polarised): 2.3 min (18 k-points) and 16 min (80 k-points) on 16 vCPUs (Intel Xeon).", "r²SCAN single point with electric field gradients (20 atoms, 80 k-points, spin-polarised): 8.6 min on 16 vCPUs (Intel Xeon).", "Together these used 7.3 vCPU-hours."]}}